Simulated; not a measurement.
{"material": "MoNi₃ on O-terminated diamond(001)", "family": "contacts to diamond", "design": {"semiconductor": "diamond", "face": "(001)", "contact": "MoNi3", "termination": "O"}, "name": "MoNi₃ on O-terminated diamond(001)", "semiconductor": "diamond", "semiconductor_face": "(001)", "contact": "MoNi3", "contact_structure": "relaxed from COD 1522820", "contact_space_group": "Pmmn", "spin": "none, so any magnetic order is left out", "terminating_element": "O", "segregated_element": null, "method": "Periodic cells of alternating semiconductor and contact, each with two interfaces and its own orientation of the contact, which takes the strain. The learned potential PET-MAD chose each cell's endings and arrangement. Our DFT code then relaxed all but the semiconductor's middle in r²SCAN (PAW, 480 eV). A barrier joins r²SCAN's Fermi level to the bulk's HSE06 band edges through the electrostatic potential in that middle, with spin–orbit coupling in the valence edge. It and the interface energy are means of the cell's two interfaces. The interface energy is against the bulk semiconductor and the strained contact, whose strain energy is the learned potential's, at the chemical potentials given, which are in the middle of any range that is left free, and against the pure element for any added atoms. That with no reservoir has each cell at the potentials that favour it least, of those that the two crystals allow. A relaxation has settled once its forces are under 0.12 eV/Å and the next step promises under 0.03 eV, or once they are under 0.35 eV/Å and two steps have gained under 0.03 eV.", "check_against_measurements": {"summary": "This method failed its comparison with measurements on such contacts. Against published hole barriers of 38 contacts on bare or terminated diamond, it was 0.62 eV off (root mean square), and 0.31 eV too high on average. The difference between two contacts or terminations was 0.66 eV off, which ties with the 0.67 eV of predicting none. Compounds and interface energies are unchecked. That comparison came before terminated faces were made to keep their order, and a rerun of most of those cases was no better. The calculated gap is 5.30 eV, against a measured 5.47 (as quoted by Baumann and Nemanich, Journal of Applied Physics 83, 2072, 1998). So these values are this method's, and aren't known to be a real contact's.", "properties": {}}, "notes": ["with one cell, the barrier is that of the arrangement found, and another search could give a different one", "the interface energy includes the added atoms' binding, against their own gas or crystal, so it can be negative", "every interface is clean and at 0 K; the search lets the outer 3 to 4 Å of each crystal mix, which for a reactive metal can take up most or all of the contact, as that may be only 11 Å thick", "the search is short and can miss the lowest arrangement, and the barriers have no image lowering or band bending", "the k-mesh is shifted to leave out the zone's centre, so states at a band's very edge aren't sampled; a negative barrier means that the Fermi level lies in the band, and its size is rough", "VASP supplied the band edges' small steps from the k-mesh to the true extrema, and the spin–orbit shift", "each face has one terminating atom for each of its outer atoms, and the search favoured arrangements that keep that layer on it under the contact"], "electron_barrier_eV": 2.68, "hole_barrier_eV": 2.61, "hse06_band_gap_eV": 5.3, "interface_energy_J_per_m2": -0.23, "interface_energy_with_no_reservoir_J_per_m2": -0.23, "values_are": "means over the cells", "cells_without_a_result": 0, "barrier_standard_error_eV": 0.52, "barrier_standard_error_is": "from the 0.52 eV by which such a contact's cells usually scatter", "chemical_potentials_against_the_elements_eV": {"C": 0.0, "Mo": -0.11, "Ni": -0.04}, "cells": [{"contact_face": "(110)", "contact_strains_percent": [3.7, -4.4], "area_angstrom2": 57.1, "formula": "C198Mo16Ni48O18", "electron_barrier_eV": 2.68, "hole_barrier_eV": 2.61, "interface_energy_J_per_m2": -0.23, "rough_electron_barriers_at_the_semiconductors_upper_and_lower_faces_from_the_field_in_its_middle_eV": [2.93, 2.44], "k_mesh": [4, 4, 1], "largest_force_eV_per_angstrom": 0.308, "relaxation_settled": true, "thickest_mixed_layer_angstrom": 0.0, "contact_atoms": 64, "contact_atoms_over_3.6_angstrom_from_the_semiconductors": 55, "structure_from_the_learned_potential": {"lattice_angstrom": [[-7.553, 0.0, 0.0], [-2.518, -7.553, 0.0], [2.541, -1.429, 36.117]], "species": ["Ni", "Ni", "Ni", "Ni", "Mo", "Mo", "Mo", "Mo", "Ni", "Ni", "Ni", "Ni", "Ni", "Ni", "Ni", "Ni", "Ni", "Ni", "Ni", "Ni", "O", "O", "O", "O", "O", "O", "O", "O", "O", "C", "C", "C", "C", "C", "C", "C", "C", "C", "C", "C", "C", "C", "C", "C", "C", "C", "C", "C", "C", "C", "C", "C", "C", "C", "C", "C", "C", "C", "C", "C", "C", "C", "C", "C", "C", "C", "C", "C", "C", "C", "C", "C", "C", "C", "C", "C", "C", "C", "C", "C", "C", "C", "C", "C", "C", "C", "C", "C", "C", "C", "C", "C", "C", "C", "C", "C", "C", "C", "C", "C", "C", "C", "C", "C", "C", "C", "C", "C", "C", "C", "C", "C", "C", "C", "C", "C", "C", "C", "C", "C", "C", "C", "C", "C", "C", "C", "C", "C", "C", "C", "C", "C", "C", "C", "C", "C", "C", "C", "C", "C", "C", "C", "C", "C", "C", "C", "C", "C", "C", "C", "C", "C", "C", "C", "C", "C", "C", "C", "C", "C", "C", "C", "C", "C", "C", "C", "C", "C", "C", "C", "C", "C", "C", "C", "C", "C", "C", "C", "C", "C", "C", "C", "C", "C", "C", "C", "C", "C", "C", "C", "C", "C", "C", "C", "C", "C", "C", "C", "C", "C", "C", "C", "C", "C", "C", "C", "C", "C", "C", "C", "C", "C", "C", "C", "C", "C", "C", "C", "C", "C", "C", "C", "C", "C", "C", "C", "C", "O", "O", "O", "O", "O", "O", "O", "O", "O", "Mo", "Mo", "Mo", "Mo", "Ni", "Ni", "Ni", "Ni", "Ni", "Ni", "Ni", "Ni", "Ni", "Ni", "Ni", "Ni", "Mo", "Mo", "Mo", "Mo", "Ni", "Ni", "Ni", "Ni", "Ni", "Ni", "Ni", "Ni", "Ni", "Ni", "Ni", "Ni", "Mo", "Mo", "Mo", "Mo", "Ni", "Ni", "Ni", "Ni", "Ni", "Ni", "Ni", "Ni"], "cartesian_positions_angstrom": [[-5.122, -6.042, -14.741], [-7.618, -2.258, -14.718], [-3.323, -2.914, -14.668], [-8.345, -6.684, -14.672], [-3.116, -7.342, -13.881], [-5.635, -3.568, -13.829], [-8.87, -4.25, -13.797], [-3.843, -0.47, -13.772], [-3.648, -4.912, -13.195], [-6.137, -1.146, -13.168], [-1.837, -1.811, -13.059], [-6.846, -5.59, -13.006], [-9.154, -6.198, -12.37], [-4.096, -2.419, -12.335], [-4.844, -6.874, -12.25], [-7.406, -3.121, -12.211], [-0.258, -0.686, -11.604], [-2.306, -3.843, -11.548], [-4.832, -0.005, -11.52], [-5.189, -4.517, -11.447], [-3.724, -3.784, -10.209], [-8.715, -3.781, -10.112], [-6.263, -3.72, -10.068], [-7.522, -6.258, -9.707], [-2.505, -6.283, -9.692], [-7.56, -1.306, -9.684], [-5.023, -6.241, -9.696], [-5.018, -1.308, -9.705], [-2.513, -1.271, -9.679], [-3.354, -3.783, -8.893], [-1.667, -3.773, -8.87], [-6.287, -1.269, -8.874], [-6.29, -6.284, -8.868], [-3.758, -6.287, -8.856], [-8.839, -6.289, -8.858], [-3.74, -1.269, -8.854], [-6.287, -3.768, -8.852], [-1.304, -1.273, -8.844], [-6.292, -5.029, -8.022], [-6.3, -2.515, -8.019], [-8.813, -7.557, -8.015], [-3.735, -2.524, -8.019], [-3.729, -5.035, -8.013], [-3.764, 0.004, -8.008], [-3.776, -7.553, -8.006], [-8.849, -5.034, -8.006], [-1.308, -2.522, -7.996], [-7.568, -5.02, -7.133], [-7.573, -2.535, -7.126], [-5.02, -2.532, -7.138], [-5.017, -5.015, -7.133], [-7.551, -7.554, -7.124], [-0.001, -0.008, -7.114], [-5.029, -7.547, -7.109], [-2.515, -5.06, -7.08], [-2.522, -2.494, -7.078], [-7.554, -3.779, -6.232], [-5.032, -1.266, -6.238], [-7.559, -1.268, -6.234], [-5.03, -3.773, -6.236], [-7.554, -6.29, -6.239], [-5.027, -6.284, -6.235], [-2.517, -6.303, -6.211], [-2.518, -3.776, -6.207], [-2.52, -1.252, -6.208], [-6.291, -3.776, -5.345], [-6.295, -1.264, -5.347], [-6.293, -6.29, -5.349], [-8.809, -6.3, -5.336], [-3.777, -3.774, -5.332], [-3.781, -1.253, -5.337], [-1.257, -3.775, -5.333], [-3.775, -6.298, -5.333], [-1.259, -1.255, -5.332], [-6.295, -5.036, -4.455], [-6.293, -2.518, -4.452], [-3.778, 0.002, -4.45], [-6.292, -0.001, -4.45], [-3.778, -5.034, -4.447], [-8.81, -5.038, -4.448], [-3.778, -2.515, -4.447], [-1.258, -2.515, -4.446], [-1.26, 0.001, -4.444], [-2.518, -5.036, -3.561], [-2.518, -2.518, -3.561], [-7.553, -5.036, -3.561], [-7.553, -2.518, -3.561], [-7.553, 0.0, -3.561], [-5.036, -5.036, -3.561], [-5.036, -2.518, -3.561], [-5.036, 0.0, -3.561], [-2.518, 0.0, -3.561], [-2.518, -3.777, -2.67], [-2.518, -1.259, -2.67], [-7.553, -3.777, -2.67], [-7.553, -1.259, -2.67], [-2.518, -6.294, -2.67], [-5.036, -3.777, -2.67], [-5.036, -1.259, -2.67], [-7.553, -6.294, -2.67], [-5.036, -6.294, -2.67], [-8.812, -6.294, -1.78], [-1.259, -3.777, -1.78], [-6.294, -6.294, -1.78], [-6.294, -3.777, -1.78], [-6.294, -1.259, -1.78], [-3.777, -6.294, -1.78], [-3.777, -3.777, -1.78], [-3.777, -1.259, -1.78], [-1.259, -1.259, -1.78], [-8.812, -5.036, -0.89], [-1.259, -2.518, -0.89], [-6.294, -5.036, -0.89], [-6.294, -2.518, -0.89], [-6.294, 0.0, -0.89], [-3.777, -5.036, -0.89], [-3.777, -2.518, -0.89], [-3.777, 0.0, -0.89], [-1.259, 0.0, -0.89], [-7.553, -7.553, 0.0], [-7.553, -5.036, 0.0], [-5.036, -7.553, 0.0], [-5.036, -5.036, 0.0], [-5.036, -2.518, 0.0], [-2.518, -7.553, 0.0], [-2.518, -5.036, 0.0], [-2.518, -2.518, 0.0], [-7.553, -2.518, 0.0], [-7.553, -6.294, 0.89], [-7.553, -3.777, 0.89], [-5.036, -6.294, 0.89], [-5.036, -3.777, 0.89], [-5.036, -1.259, 0.89], [-2.518, -6.294, 0.89], [-2.518, -3.777, 0.89], [-2.518, -1.259, 0.89], [-7.553, -1.259, 0.89], [-3.777, -1.259, 1.78], [-6.294, -6.294, 1.78], [-1.259, -1.259, 1.78], [-3.777, -6.294, 1.78], [-3.777, -3.777, 1.78], [-6.294, -1.259, 1.78], [-8.812, -6.294, 1.78], [-8.812, -3.777, 1.78], [-6.294, -3.777, 1.78], [-6.294, -7.553, 2.67], [-6.294, -5.036, 2.67], [-3.777, -7.553, 2.67], [-3.777, -5.036, 2.67], [-3.777, -2.518, 2.67], [-8.812, -7.553, 2.67], [-8.812, -5.036, 2.67], [-1.259, -2.518, 2.67], [-6.294, -2.518, 2.67], [-2.518, -2.518, 3.561], [-2.518, 0.0, 3.561], [-7.553, -2.518, 3.561], [-2.518, -7.553, 3.561], [-2.518, -5.036, 3.561], [-5.036, -2.518, 3.561], [-7.553, -7.553, 3.561], [-7.553, -5.036, 3.561], [-5.036, -5.036, 3.561], [-5.038, -1.26, 4.447], [-2.52, -1.256, 4.451], [-5.036, -6.295, 4.45], [-7.553, -1.255, 4.445], [-2.516, -3.777, 4.443], [-7.55, -3.784, 4.448], [-7.552, -6.289, 4.447], [-5.036, -3.774, 4.449], [-2.522, -6.297, 4.45], [-3.78, -1.251, 5.337], [-6.297, -1.266, 5.335], [-8.813, -3.772, 5.33], [-1.257, -1.252, 5.338], [-3.782, -6.294, 5.347], [-8.813, -6.296, 5.332], [-6.296, -3.777, 5.339], [-6.29, -6.292, 5.341], [-3.771, -3.776, 5.338], [-6.295, -0.007, 6.224], [-3.774, -2.512, 6.216], [-8.817, -5.032, 6.219], [-1.255, -2.504, 6.229], [-6.3, -2.529, 6.229], [-6.291, -5.035, 6.229], [-3.775, -7.554, 6.242], [-6.295, -7.542, 6.239], [-3.774, -5.041, 6.243], [-5.034, -2.537, 7.092], [-7.561, -7.547, 7.105], [-2.52, -2.498, 7.108], [-7.551, -0.01, 7.125], [-2.51, -5.041, 7.126], [-7.561, -5.021, 7.103], [-5.031, -5.045, 7.14], [-7.553, -2.517, 7.135], [-2.512, 0.016, 7.144], [-5.045, -1.291, 7.946], [-2.518, -3.737, 7.975], [-7.573, -6.253, 7.987], [-5.031, -3.797, 8.005], [-2.503, -6.343, 8.02], [-7.568, -3.782, 8.015], [-2.529, -1.239, 8.024], [-7.538, -1.251, 8.039], [-5.031, -6.288, 8.066], [-6.236, -1.262, 8.899], [-3.819, -1.26, 8.874], [-1.286, -3.77, 8.889], [-6.3, -3.774, 8.903], [-3.722, -3.773, 8.902], [-6.356, -6.296, 8.908], [-8.803, -6.299, 8.927], [-1.262, -1.26, 8.94], [-3.736, -6.289, 8.981], [-3.946, -2.518, 9.652], [-4.18, -0.009, 9.709], [-6.282, -5.029, 9.708], [-6.299, -2.509, 9.759], [-9.185, -5.026, 9.732], [-1.205, -0.011, 9.772], [-5.828, -0.022, 9.778], [-1.319, -2.532, 9.762], [-3.316, -4.995, 9.8], [-4.928, -2.549, 10.527], [-7.31, -2.474, 10.644], [-2.215, -2.544, 10.707], [-6.045, -5.013, 10.914], [-3.635, -0.061, 10.944], [-0.984, -0.016, 10.977], [-8.672, -4.991, 10.988], [-6.1, -0.11, 11.139], [-3.594, -4.863, 11.14], [-2.017, -4.116, 12.505], [-7.544, -1.041, 12.493], [-4.604, -0.348, 12.601], [-5.106, -4.919, 12.645], [-2.441, -1.743, 13.34], [-7.47, -5.502, 13.386], [-5.62, -2.442, 13.394], [-3.138, -6.147, 13.476], [-7.936, -3.034, 13.912], [-5.454, -6.846, 14.028], [-3.74, -3.687, 14.202], [-8.815, -7.443, 14.243], [-0.942, -0.598, 14.877], [-5.988, -4.344, 14.959], [-1.656, -4.987, 14.966], [-4.184, -1.26, 14.99], [-6.502, -1.922, 15.731], [-3.98, -5.686, 15.758], [-2.162, -2.608, 15.736], [-7.231, -6.389, 15.776], [-9.548, -7.016, 16.564], [-4.489, -3.24, 16.559], [-2.705, -0.152, 16.584], [-7.751, -3.926, 16.6], [-4.987, -0.828, 17.347], [-2.461, -4.597, 17.346], [-0.742, -1.462, 17.406], [-5.781, -5.236, 17.418], [-3.007, -2.131, 18.157], [-8.054, -5.909, 18.176], [-3.747, -6.59, 18.224], [-6.264, -2.814, 18.213], [-6.051, -7.23, 18.982], [-8.574, -3.453, 18.987], [-4.264, -4.161, 19.028], [-6.787, -0.393, 19.033], [-1.546, -1.026, 19.782], [-6.573, -4.791, 19.788], [-4.784, -1.707, 19.826], [-2.277, -5.475, 19.844], [-7.062, -2.376, 20.593], [-4.538, -6.14, 20.603], [-2.804, -3.009, 20.638], [-7.843, -6.77, 20.623]]}, "structure_relaxed_in_r2scan": {"lattice_angstrom": [[-7.553, 0.0, 0.0], [-2.518, -7.553, 0.0], [2.566, -1.387, 36.221]], "species": ["Ni", "Ni", "Ni", "Ni", "Mo", "Mo", "Mo", "Mo", "Ni", "Ni", "Ni", "Ni", "Ni", "Ni", "Ni", "Ni", "Ni", "Ni", "Ni", "Ni", "O", "O", "O", "O", "O", "O", "O", "O", "O", "C", "C", "C", "C", "C", "C", "C", "C", "C", "C", "C", "C", "C", "C", "C", "C", "C", "C", "C", "C", "C", "C", "C", "C", "C", "C", "C", "C", "C", "C", "C", "C", "C", "C", "C", "C", "C", "C", "C", "C", "C", "C", "C", "C", "C", "C", "C", "C", "C", "C", "C", "C", "C", "C", "C", "C", "C", "C", "C", "C", "C", "C", "C", "C", "C", "C", "C", "C", "C", "C", "C", "C", "C", "C", "C", "C", "C", "C", "C", "C", "C", "C", "C", "C", "C", "C", "C", "C", "C", "C", "C", "C", "C", "C", "C", "C", "C", "C", "C", "C", "C", "C", "C", "C", "C", "C", "C", "C", "C", "C", "C", "C", "C", "C", "C", "C", "C", "C", "C", "C", "C", "C", "C", "C", "C", "C", "C", "C", "C", "C", "C", "C", "C", "C", "C", "C", "C", "C", "C", "C", "C", "C", "C", "C", "C", "C", "C", "C", "C", "C", "C", "C", "C", "C", "C", "C", "C", "C", "C", "C", "C", "C", "C", "C", "C", "C", "C", "C", "C", "C", "C", "C", "C", "C", "C", "C", "C", "C", "C", "C", "C", "C", "C", "C", "C", "C", "C", "C", "C", "C", "C", "C", "C", "C", "C", "C", "C", "C", "O", "O", "O", "O", "O", "O", "O", "O", "O", "Mo", "Mo", "Mo", "Mo", "Ni", "Ni", "Ni", "Ni", "Ni", "Ni", "Ni", "Ni", "Ni", "Ni", "Ni", "Ni", "Mo", "Mo", "Mo", "Mo", "Ni", "Ni", "Ni", "Ni", "Ni", "Ni", "Ni", "Ni", "Ni", "Ni", "Ni", "Ni", "Mo", "Mo", "Mo", "Mo", "Ni", "Ni", "Ni", "Ni", "Ni", "Ni", "Ni", "Ni"], "cartesian_positions_angstrom": [[-5.11, -6.015, -14.834], [-7.618, -2.247, -14.813], [-3.347, -2.874, -14.765], [-8.374, -6.642, -14.761], [-3.13, -7.316, -13.962], [-5.635, -3.53, -13.939], [-8.879, -4.229, -13.873], [-3.83, -0.456, -13.902], [-3.642, -4.89, -13.239], [-6.116, -1.144, -13.27], [-1.851, -1.785, -13.173], [-6.851, -5.528, -13.14], [-9.119, -6.204, -12.448], [-4.09, -2.415, -12.434], [-4.862, -6.824, -12.33], [-7.422, -3.074, -12.302], [-0.291, -0.628, -11.749], [-2.276, -3.762, -11.603], [-4.692, 0.037, -11.738], [-5.263, -4.458, -11.53], [-3.731, -3.796, -10.207], [-8.72, -3.791, -10.117], [-6.262, -3.734, -10.103], [-7.532, -6.253, -9.7], [-2.506, -6.274, -9.685], [-7.568, -1.308, -9.702], [-5.023, -6.241, -9.692], [-5.024, -1.31, -9.704], [-2.522, -1.283, -9.678], [-3.367, -3.785, -8.915], [-1.65, -3.78, -8.89], [-6.28, -1.273, -8.884], [-6.289, -6.28, -8.872], [-3.758, -6.282, -8.861], [-8.825, -6.282, -8.866], [-3.755, -1.273, -8.858], [-6.286, -3.77, -8.88], [-1.29, -1.275, -8.86], [-6.292, -5.025, -8.029], [-6.299, -2.523, -8.03], [-8.816, -7.559, -8.026], [-3.738, -2.529, -8.019], [-3.732, -5.03, -8.017], [-3.771, 0.004, -8.015], [-3.773, -7.555, -8.014], [-8.849, -5.035, -8.007], [-1.302, -2.522, -8.005], [-7.566, -5.025, -7.138], [-7.57, -2.534, -7.136], [-5.021, -2.528, -7.141], [-5.018, -5.022, -7.139], [-7.555, -7.554, -7.131], [0.001, -0.005, -7.116], [-5.031, -7.545, -7.118], [-2.516, -5.063, -7.084], [-2.52, -2.494, -7.083], [-7.558, -3.781, -6.239], [-5.03, -1.261, -6.241], [-7.557, -1.269, -6.24], [-5.03, -3.775, -6.245], [-7.556, -6.293, -6.241], [-5.032, -6.286, -6.236], [-2.517, -6.303, -6.211], [-2.522, -3.778, -6.215], [-2.52, -1.248, -6.216], [-6.292, -3.776, -5.351], [-6.293, -1.263, -5.35], [-6.296, -6.29, -5.347], [-8.808, -6.299, -5.336], [-3.78, -3.776, -5.336], [-3.778, -1.256, -5.337], [-1.26, -3.774, -5.338], [-3.778, -6.297, -5.334], [-1.258, -1.254, -5.338], [-6.295, -5.034, -4.455], [-6.294, -2.519, -4.457], [-3.779, 0.001, -4.452], [-6.292, -0.003, -4.451], [-3.778, -5.036, -4.447], [-8.81, -5.035, -4.45], [-3.778, -2.516, -4.448], [-1.258, -2.514, -4.449], [-1.26, -0.0, -4.446], [-2.518, -5.036, -3.561], [-2.518, -2.518, -3.561], [-7.553, -5.036, -3.561], [-7.553, -2.518, -3.561], [-7.553, 0.0, -3.561], [-5.036, -5.036, -3.561], [-5.036, -2.518, -3.561], [-5.036, 0.0, -3.561], [-2.518, 0.0, -3.561], [-2.518, -3.777, -2.67], [-2.518, -1.259, -2.67], [-7.553, -3.777, -2.67], [-7.553, -1.259, -2.67], [-2.518, -6.294, -2.67], [-5.036, -3.777, -2.67], [-5.036, -1.259, -2.67], [-7.553, -6.294, -2.67], [-5.036, -6.294, -2.67], [-8.812, -6.294, -1.78], [-1.259, -3.777, -1.78], [-6.294, -6.294, -1.78], [-6.294, -3.777, -1.78], [-6.294, -1.259, -1.78], [-3.777, -6.294, -1.78], [-3.777, -3.777, -1.78], [-3.777, -1.259, -1.78], [-1.259, -1.259, -1.78], [-8.812, -5.036, -0.89], [-1.259, -2.518, -0.89], [-6.294, -5.036, -0.89], [-6.294, -2.518, -0.89], [-6.294, 0.0, -0.89], [-3.777, -5.036, -0.89], [-3.777, -2.518, -0.89], [-3.777, 0.0, -0.89], [-1.259, 0.0, -0.89], [-7.553, -7.553, 0.0], [-7.553, -5.036, 0.0], [-5.036, -7.553, 0.0], [-5.036, -5.036, 0.0], [-5.036, -2.518, 0.0], [-2.518, -7.553, 0.0], [-2.518, -5.036, 0.0], [-2.518, -2.518, 0.0], [-7.553, -2.518, 0.0], [-7.553, -6.294, 0.89], [-7.553, -3.777, 0.89], [-5.036, -6.294, 0.89], [-5.036, -3.777, 0.89], [-5.036, -1.259, 0.89], [-2.518, -6.294, 0.89], [-2.518, -3.777, 0.89], [-2.518, -1.259, 0.89], [-7.553, -1.259, 0.89], [-3.777, -1.259, 1.78], [-6.294, -6.294, 1.78], [-1.259, -1.259, 1.78], [-3.777, -6.294, 1.78], [-3.777, -3.777, 1.78], [-6.294, -1.259, 1.78], [-8.812, -6.294, 1.78], [-8.812, -3.777, 1.78], [-6.294, -3.777, 1.78], [-6.294, -7.553, 2.67], [-6.294, -5.036, 2.67], [-3.777, -7.553, 2.67], [-3.777, -5.036, 2.67], [-3.777, -2.518, 2.67], [-8.812, -7.553, 2.67], [-8.812, -5.036, 2.67], [-1.259, -2.518, 2.67], [-6.294, -2.518, 2.67], [-2.518, -2.518, 3.561], [-2.518, 0.0, 3.561], [-7.553, -2.518, 3.561], [-2.518, -7.553, 3.561], [-2.518, -5.036, 3.561], [-5.036, -2.518, 3.561], [-7.553, -7.553, 3.561], [-7.553, -5.036, 3.561], [-5.036, -5.036, 3.561], [-5.039, -1.257, 4.449], [-2.519, -1.257, 4.45], [-5.033, -6.294, 4.453], [-7.555, -1.258, 4.449], [-2.516, -3.777, 4.448], [-7.555, -3.778, 4.449], [-7.55, -6.295, 4.451], [-5.034, -3.778, 4.451], [-2.519, -6.295, 4.453], [-3.777, -1.254, 5.338], [-6.299, -1.26, 5.338], [-8.815, -3.773, 5.34], [-1.26, -1.258, 5.34], [-3.776, -6.297, 5.352], [-8.815, -6.291, 5.338], [-6.296, -3.78, 5.337], [-6.289, -6.292, 5.345], [-3.77, -3.78, 5.34], [-6.3, 0.0, 6.222], [-3.771, -2.516, 6.216], [-8.811, -5.031, 6.228], [-1.257, -2.507, 6.232], [-6.296, -2.526, 6.224], [-6.293, -5.035, 6.234], [-3.776, -7.56, 6.242], [-6.291, -7.546, 6.24], [-3.77, -5.041, 6.244], [-5.029, -2.539, 7.091], [-7.564, -7.547, 7.1], [-2.515, -2.501, 7.116], [-7.556, -0.014, 7.127], [-2.506, -5.038, 7.135], [-7.559, -5.028, 7.114], [-5.031, -5.054, 7.138], [-7.554, -2.523, 7.13], [-2.509, -0.005, 7.156], [-5.044, -1.285, 7.938], [-2.499, -3.729, 7.995], [-7.576, -6.259, 7.992], [-5.018, -3.806, 8.004], [-2.507, -6.341, 8.021], [-7.561, -3.786, 8.016], [-2.523, -1.26, 8.05], [-7.537, -1.259, 8.034], [-5.036, -6.302, 8.062], [-6.238, -1.264, 8.884], [-3.83, -1.272, 8.879], [-1.268, -3.771, 8.922], [-6.289, -3.794, 8.885], [-3.722, -3.772, 8.908], [-6.35, -6.298, 8.915], [-8.81, -6.306, 8.93], [-1.248, -1.272, 8.969], [-3.742, -6.294, 8.981], [-3.96, -2.521, 9.668], [-4.181, -0.016, 9.714], [-6.298, -5.038, 9.721], [-6.271, -2.528, 9.72], [-9.178, -5.036, 9.746], [-1.208, -0.008, 9.786], [-5.852, -0.023, 9.775], [-1.175, -2.541, 9.871], [-3.341, -5.001, 9.796], [-5.052, -2.565, 10.507], [-7.391, -2.501, 10.564], [-2.056, -2.563, 10.897], [-6.133, -5.016, 10.952], [-3.652, -0.088, 10.946], [-1.024, -0.004, 11.012], [-8.697, -5.034, 10.998], [-6.105, -0.106, 11.129], [-3.623, -4.85, 11.13], [-1.895, -4.025, 12.502], [-7.511, -0.894, 12.532], [-4.596, -0.232, 12.618], [-5.083, -4.755, 12.587], [-2.408, -1.618, 13.345], [-7.444, -5.4, 13.386], [-5.588, -2.355, 13.404], [-3.098, -6.029, 13.45], [-7.905, -2.924, 13.96], [-5.406, -6.7, 14.006], [-3.693, -3.588, 14.176], [-8.802, -7.309, 14.267], [-0.944, -0.487, 14.9], [-5.959, -4.26, 14.967], [-1.639, -4.884, 14.981], [-4.165, -1.149, 14.993], [-6.485, -1.802, 15.741], [-3.957, -5.573, 15.749], [-2.142, -2.51, 15.759], [-7.198, -6.3, 15.796], [-9.521, -6.926, 16.588], [-4.458, -3.153, 16.554], [-2.683, -0.044, 16.594], [-7.725, -3.824, 16.596], [-4.952, -0.733, 17.359], [-2.437, -4.499, 17.357], [-0.724, -1.376, 17.41], [-5.761, -5.147, 17.42], [-2.994, -2.055, 18.169], [-8.036, -5.831, 18.184], [-3.74, -6.496, 18.231], [-6.247, -2.724, 18.211], [-6.039, -7.146, 19.004], [-8.551, -3.366, 18.994], [-4.255, -4.089, 19.036], [-6.77, -0.314, 19.047], [-1.515, -0.95, 19.798], [-6.55, -4.726, 19.805], [-4.76, -1.616, 19.841], [-2.257, -5.378, 19.847], [-7.014, -2.318, 20.594], [-4.515, -6.074, 20.617], [-2.803, -2.927, 20.638], [-7.843, -6.683, 20.655]]}}], "run_times": ["structure search with the learned potential PET-MAD (280 atoms): 2,214 s on 16 vCPUs (AMD EPYC).", "r²SCAN relaxation in our DFT code (280 atoms): 594 s on 16 vCPUs (AMD EPYC).", "r²SCAN single point in our DFT code (280 atoms): 8,895 s on 16 vCPUs (Intel Xeon)."]}